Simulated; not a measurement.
{"formula": "Cr(SO4)2", "space_group": "C2/m", "property": "magnetocrystalline anisotropy and orbital moments", "method": {"name": "r²SCAN with spin–orbit coupling, by second variation with a local stand-in for r²SCAN's exchange–correlation kernel in the spins' response", "program": "dft", "known_error": "On 20 ferromagnetic metals in our tests, given their measured structures and orders, it had the measured easy direction for 15 and the anisotropy constant within a factor of two for 10, but another order can reverse its sign."}, "notes": ["These values belong to the calculated collinear order, which may well not be the real one, and another order would have others.", "The finest k-mesh has 2,304 points, with 84 empty bands and a smearing of 0.1 eV.", "An element's sites are numbered as they come in the structure.", "The remaining notes are on the crystal's structure and ground state.", "r²SCAN+U+rVV10 can choose the wrong magnetic order, or give one to a crystal that really has none."], "caution": "The crystal's structure or ground state is in some doubt; see the notes after the results.", "structure": {"cell": {"a": 9.007, "b": 6.751, "c": 4.52, "beta": 98.8}, "sites": [["Cr", "2a", 0, 0, 0], ["S", "4i", 0.2009, 0, 0.6551], ["O", "4i", 0.1643, 0, 0.3218], ["O", "4i", 0.3586, 0, 0.7458], ["O", "8j", 0.1178, 0.171, 0.7761]], "relaxed_in": "r²SCAN+U+rVV10 (U = 1 eV on Cr)", "starting_structure": "a calculated one from the Alexandria database"}, "values": {"anisotropy_constant_MJ_per_m3": null}, "ground_state": {"method": "r²SCAN+U+rVV10", "program": "dft", "energy_above_hull_meV_per_atom": 120, "magnetic_order": "ferromagnetic", "kind_of_order_is_decided_in_this_method": false}, "notes_on_the_results": {"notes": ["None of the figures below is given as a value, since it is an oxide or a halide that comes out as a metal, which is often false and then spoils the anisotropy.", "Spin–orbit coupling is added to the collinear state by second variation. In r²SCAN the spin moments within atomic spheres are Cr 1.94, O1 −0.04, O2 −0.03, O3 −0.05 μB. This calculation leaves out the U, so its moments and gap differ from the ground state's. The net spin moment gives μ₀M = 0.17 T.", "The easiest direction comes out as [0.41 0 1]. Spins along b cost 0.280 meV per magnetic atom more, and along [2 0 −3], the hardest, 0.305. The barrier between the first two is K = 0.330 MJ/m³, to within about 0.058 from the k-points and their smearing.", "Orbital moments within atomic spheres, in second variation, with the spins along [0.41 0 1] and then along b, and positive where parallel to the atom's spin: Cr −0.051 and −0.022; O1 0.002 and 0.000 μB.", "The remaining notes are on the crystal's structure and ground state.", "The crystal's relaxation moved far from the starting structure.", "The magnetic order is undecided, since the lowest states are too close to rank with confidence.", "The crystal comes out as a metal with its U, which suits insulators: a U favours moments, and an order of charges or orbitals that would open a gap can be missed."]}, "run_times": {"this_property": ["r²SCAN single point with force-theorem magnetic anisotropy, 2 runs (11 atoms, 288 k-points, spin-polarised): 28 s and 2.1 min (2,304-point k-mesh for the non-self-consistent bands) on 16 vCPUs (AMD EPYC).", "pymatgen, Ewald sums of magnetic dipoles: 1 s on 4 vCPUs (AMD EPYC).", "Together these used 41 vCPU-minutes."]}}